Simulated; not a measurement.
{"formula": "Ag2Au2Zn", "space_group": "C2/c", "property": "plasma frequency and Fermi velocity", "method": {"name": "r²SCAN", "program": "The DFT code and BoltzTraP2 26.3.1", "known_error": "In our tests on 28 metals, its plasma frequencies missed the measured ones by 13% in the median and were mostly too high, most of all in the magnets Fe and FeSn, at 1.7 and 2.6 times the measured."}, "notes": ["BoltzTraP2 interpolated the bands from 7448 irreducible k-points. The sums over the Fermi surface are at 300 K, without spin–orbit coupling. The plasma frequency is Drude's, unscreened. All electrons are taken to have one mean free path λ, which isn't calculated. Correlations that make electrons heavier are left out."], "structure": {"cell": {"a": 9.767, "b": 5.066, "c": 7.372, "beta": 113.44}, "sites": [["Ag", "8f", 0.0992, 0.1563, 0.4503], ["Au", "8f", 0.1938, 0.3462, 0.1434], ["Zn", "4e", 0, 0.6513, 0.25]], "relaxed_in": "r²SCAN", "starting_structure": "a calculated one from the Alexandria database"}, "values": {"plasma_frequency_eV": 7.33, "rms_fermi_velocity_1e5_m_per_s": 11.5, "resistivity_times_mean_free_path_1e-16_ohm_m2": 10.9, "lowest_plasma_frequency_eV": 7.08, "highest_plasma_frequency_eV": 7.56, "resistivity_times_mean_free_path_along_best_axis_1e-16_ohm_m2": 10.5, "resistivity_times_mean_free_path_along_worst_axis_1e-16_ohm_m2": 11.5}, "ground_state": {"method": "r²SCAN", "program": "dft", "energy_above_hull_meV_per_atom": 34, "magnetic_order": "none"}, "notes_on_the_results": {"notes": ["The plasma frequency is 7.56 eV at 17° from [10−1], 7.34 along [101] and 7.08 along b, with a root mean square of 7.33. On their own k-mesh, these sums have 0.26 states per eV and atom at the Fermi level.", "The resistivity times λ is 10.5 × 10⁻¹⁶ Ω m² along [10−1], 10.8 at 17° from [101] and 11.5 along b, with a harmonic mean of 10.9."]}, "run_times": {"this_property": ["r²SCAN single point with band energies, 20 runs (10 atoms, 288 k-points): from 13 s (bands at 140 k-points) to 33 s (bands at 828 k-points) on 16 vCPUs (AMD EPYC), summing to 8.3 min.", "BoltzTraP2, band interpolation and Boltzmann transport, 4 runs (10 atoms, 7 bands): from 12 s (140 irreducible k-points) to 39 s (2,573 irreducible k-points) on 4 vCPUs (AMD EPYC), summing to 79 s.", "BoltzTraP2, band interpolation and Boltzmann transport (10 atoms, 7 bands, 7,448 irreducible k-points): 3.8 min on 32 vCPUs (AMD EPYC).", "Together these used 4.3 vCPU-hours."]}}